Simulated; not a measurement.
{"formula": "MgTiN2", "space_group": "I4_1/amd", "property": "surface energy and band edges", "of": {"face": "(1 0 1)", "termination": "MgN, with TiN at 0.95 Å beneath it as cut"}, "method": {"name": "r²SCAN on a slab, with HSE06 for the band edges that are marked so", "program": "dft", "known_error": "In our tests on ten faces, ionisation energies were on average 0.4 eV off in HSE06 and 0.8 in r²SCAN, and up to 1.1 and 1.7 too low (MgO), and seven faces' affinities 0.3 and 0.4 eV off on average, and up to 0.9 and 1.2; the surface energy is untested."}, "notes": ["Those differ slightly, which adds to the error of any difference between the runs, and can by itself fail a check.", "The cut breaks 19.6 Mg–N (2.12 to 2.26 Å) and 9.8 Ti–N (2.12 Å) bonds per nm², for the two new faces together.", "The slab is bare and stoichiometric. A learned potential (PET-OMat) chose its cut and starting positions, from which r²SCAN relaxed it, with its middle held. A reconstruction may have been missed."], "caution": "The crystal's structure or ground state is in some doubt; see the notes after the results.", "values": {"surface_energy_J_per_m2": 1.48, "ionisation_energy_eV": 3.62, "electron_affinity_eV": 3.49, "ionisation_energy_hse06_eV": 4.0, "electron_affinity_hse06_eV": 3.25, "gap_at_face_eV": 0.12, "tensile_surface_stress_averaged_over_directions_N_per_m": 0.0, "outer_atoms_move_out_from_slab_middle_A": {"N": -0.04, "Mg": -0.03}}, "structure": {"origin_choice": 2, "cell": {"a": 4.238, "c": 8.628}, "sites": [["Mg", "4a", 0, 0.75, 0.125], ["Ti", "4b", 0, 0.25, 0.375], ["N", "8e", 0, 0.25, 0.1373]], "relaxed_in": "r²SCAN", "starting_structure": "a calculated one from the Alexandria database", "slab": {"atoms": 40, "thickness_A": 19.0, "surface_cell": {"a": 4.24, "b": 5.25, "gamma": 113.8}}}, "ground_state": {"method": "r²SCAN", "program": "dft", "energy_above_hull_meV_per_atom": 38, "magnetic_order": "none"}, "notes_on_the_results": {"notes": ["The remaining notes are on the crystal's structure and ground state.", "The crystal lies 38 meV per atom above another structure of this formula, one from the Materials Project in space group R-3m.", "In r²SCAN, a gap as narrow as this crystal's is often half the real one, or less."]}, "run_times": {"this_property": ["The learned potential PET-OMat, first guess at the structure, which DFT may not use (8 atoms): 8 s on 4 vCPUs (AMD EPYC).", "The learned potential PET-OMat, screening and relaxations of candidate slabs, 3 runs (at most 128 atoms): from 54 s (1 face) to 2.7 min (12 faces) on 16 vCPUs (AMD EPYC), summing to 4.5 min.", "r²SCAN relaxation in a fixed cell, 6 runs (cell with vacuum): from 12 s (24 atoms, 36 k-points, 5 steps) to 32 s (64 atoms, 18 k-points, 7 steps) on 16 vCPUs (AMD EPYC), summing to 2.1 min.", "r²SCAN single point, 5 runs (cell with vacuum): from 9 s (24 atoms, 49 k-points) to 33 s (64 atoms, 28 k-points) on 16 vCPUs (AMD EPYC), summing to 98 s.", "r²SCAN single point, 7 runs: from 8 s (8 atoms, 392 k-points) to 20 s (24 atoms, 49 k-points, cell with vacuum) on 4 vCPUs (AMD EPYC), summing to 86 s.", "r²SCAN single point with band energies, 3 runs (cell with vacuum): from 22 s (40 atoms, 49 k-points, bands at 39 k-points) to 54 s (64 atoms, 28 k-points, bands at 26 k-points) on 16 vCPUs (AMD EPYC), summing to 1.8 min.", "r²SCAN single point with band energies (8 atoms, 245 k-points, bands at 1 k-point): 5 s on 4 vCPUs (AMD EPYC).", "HSE06 single point (8 atoms, 245 k-points): 9 s on 16 vCPUs (AMD EPYC).", "HSE06 single point (8 atoms, 245 k-points): 17 s on 16 vCPUs (AMD EPYC).", "HSE06 single point with band energies (8 atoms, 245 k-points, bands at 3 k-points): 14 s on 16 vCPUs (AMD EPYC).", "HSE06 single point, 3 runs (cell with vacuum): from 29 s (24 atoms, 16 k-points) to 2.2 min (40 atoms, 8 k-points) on 16 vCPUs (AMD EPYC), summing to 3.3 min.", "Together these used 3.8 vCPU-hours.", "These runs were for 3 cuts of its faces together."]}}